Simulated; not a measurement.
{"formula": "KLiLa2Br8", "space_group": "P2/m", "property": "relaxed structure and formation energy", "method": {"name": "r²SCAN+rVV10", "program": "dft"}, "notes": ["The hull is built from a list of measured and predicted phases of these elements, in the same method. Most of those were relaxed by a learned potential and then loosely by DFT, which in a few left the potential's cell as it was.", "A label such as Br1 counts that element's sites, in the structure's order.", "The formation energy is relative to bcc K, bcc Li, double hcp La and solid Br₂.", "Our list of phases has no other structure of this formula, so none was compared.", "The gap of a halide in r²SCAN+rVV10 is typically 25 to 35% too narrow, by our tests."], "values": {"formation_energy_eV_per_atom": -2.056, "energy_above_hull_meV_per_atom": 110, "cohesive_energy_eV_per_atom": 3.96, "band_gap_eV": 3.93, "gap_is_direct": false, "least_direct_gap_eV": 3.97, "density_g_per_cm3": 3.82, "volume_Å3_per_atom": 34.91, "magnetic_order": "none", "dimensions_of_bonding": 3, "is_polar": false, "nearest_neighbours_Å": {"Li–Br": 2.72, "La–Br": 2.88, "K–Br": 3.18}, "neighbours": {"K": "6 Br (4 at 3.18 and 2 at 3.19 Å) [KBr₆ octahedron, angles 73 to 107°]", "Li": "6 Br (4 at 2.72 and 2 at 3.01 Å) [LiBr₆ octahedron, uneven bonds]", "La": "6 Br (2 at 2.88, 2 at 2.98 and 2 at 2.99 Å) [LaBr₆ octahedron, angles 77 to 99°]", "Br1": "2 La at 2.99 Å and 1 K at 3.19 Å", "Br2": "2 La at 2.98 Å and 1 Li at 3.01 Å", "Br3": "1 Li at 2.72 Å, 1 La at 2.88 Å and 1 K at 3.18 Å"}, "lowest_mixture_of_other_formulas": [{"formula": "LaBr3", "space_group": "P6_3/m", "share_of_atoms": 0.5, "formation_energy_eV_per_atom": -2.301, "structure_is_from": "the Materials Project"}, {"formula": "K2LaBr5", "space_group": "Pnma", "share_of_atoms": 0.333, "formation_energy_eV_per_atom": -2.177, "structure_is_from": "the Materials Project"}, {"formula": "LiBr", "space_group": "Fm-3m", "share_of_atoms": 0.167, "formation_energy_eV_per_atom": -1.736, "structure_is_from": "the Materials Project"}], "energy_above_that_mixture_meV_per_atom": 110}, "structure": {"cell": {"a": 6.681, "b": 9.039, "c": 6.949, "beta": 93.42}, "sites": [["K", "1a", 0, 0, 0], ["Li", "1b", 0, 0.5, 0], ["La", "2l", 0.5, 0.2584, 0.5], ["Br", "2m", 0.2644, 0, 0.6334], ["Br", "2n", 0.2551, 0.5, 0.6575], ["Br", "4o", 0.2416, 0.2832, 0.1541]], "relaxed_in": "r²SCAN+rVV10", "before_relaxation": {"source": "a calculated one from the Alexandria database", "space_group": "P2/m", "cell": {"a": 7.109, "b": 9.144, "c": 7.164, "beta": 95.83}, "sites": [["K", "1a", 0, 0, 0], ["Li", "1b", 0, 0.5, 0], ["La", "2l", 0.5, 0.2575, 0.5], ["Br", "2m", 0.3128, 0, 0.6697], ["Br", "2n", 0.3049, 0.5, 0.6834], ["Br", "4o", 0.2046, 0.2846, 0.1927]]}}, "notes_on_the_results": {"notes": ["DFT reaches this structure both by itself and after a learned potential has taken the relaxation's first steps. No distortion of lower symmetry was looked for, except any that an order of spins or orbitals brings, so the crystal may be unstable against one.", "Through its 6 Br, Li shares corners with 8 La. Through its 6 Br, La shares edges with 2 La, and corners with 4 Li. That count leaves out K.", "No moments survive from a start with parallel spins.", "The band gap is indirect, from Γ to the zone-boundary point k = (0, 0.5, 0.5). The least direct gap lies at Γ. Here k is in the reciprocal axes of the conventional cell."], "on_the_method": {"known_error": "On compounds with a large volume per atom in our tests, it missed measured formation enthalpies by 0.06 eV per atom and volumes by 1.7% on average. Its competing phases and elements may have used any of our builds. Put on one zero, their energies agreed within 0.13 meV per atom in nine of ten, but about one magnetic run in fifty ended in another state."}}, "run_times": {"relaxation_and_ground_state": ["The learned potential PET-MAD, first guess at the structure, which DFT may not use (12 atoms): 14 s on 4 vCPUs (Intel Xeon).", "r²SCAN+rVV10 single point, 2 runs (12 atoms, 24 k-points, spin-polarised): 22 to 31 s each on 4 vCPUs (Intel Xeon).", "r²SCAN+rVV10 single point (12 atoms, 96 k-points): 10 s on 16 vCPUs (Intel Xeon).", "r²SCAN+rVV10 relaxation, 3 runs (12 atoms): from 6 s (16 k-points, 6 steps) to 10 s (24 k-points, 7 steps) on 16 vCPUs, summing to 23 s.", "r²SCAN+rVV10 single point with band energies, 2 runs (12 atoms, 24 k-points): 9 s (bands at 25 k-points) and 20 s (bands at 81 k-points) on 16 vCPUs (Intel Xeon).", "Together these used 21 vCPU-minutes."]}}